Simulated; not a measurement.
{"formula": "Ca3In2O6", "space_group": "Pmc2_1", "property": "piezoelectric response", "method": {"name": "r²SCAN, from the Berry phases and stresses of strained cells, the Born charges and the vibrations at Γ, at 0 K", "program": "dft", "known_error": "In our tests of r²SCAN on three crystals like wurtzite, d₃₃ was 2 to 20% from the measured one, and a soft crystal's coefficients, or those whose electrons' and atoms' parts largely cancel, can be much further off."}, "notes": ["The coefficients are the independent ones of one domain, in Voigt's notation, with x along a and y in the plane of a and b. e is for a held strain, and d for a free crystal. Both change sign in the inverted crystal.", "The remaining notes are on the crystal's structure and ground state.", "The gap in r²SCAN is typically 20 to 30% too narrow, by our tests."], "values": {"largest_longitudinal_e_C_per_m2": 0.98, "largest_longitudinal_d_pC_per_N": 6.8, "largest_shear_d_pC_per_N": 6.9, "size_of_hydrostatic_d_pC_per_N": 4.5, "largest_longitudinal_g_mV_m_per_N": 38.9, "largest_thickness_coupling_k2_percent": 3.2, "largest_shear_thickness_coupling_k2_percent": 2.1, "largest_clamped_film_e31f_C_per_m2": 0.51, "largest_harvesting_figure_GPa": 1.5, "e_C_per_m2": {"e15": 0.01, "e24": -0.09, "e31": 0.06, "e32": -0.33, "e33": -0.98}, "d_pC_per_N": {"d15": 0.3, "d24": -1.4, "d31": 2.0, "d32": 0.3, "d33": -6.8}, "elastic_constants_GPa": {"C11": 280, "C12": 76.3, "C13": 77.5, "C22": 226, "C23": 81.2, "C33": 171, "C44": 61.4, "C55": 40.4, "C66": 63.5}}, "structure": {"cell": {"a": 3.22, "b": 10.916, "c": 16.593}, "sites": [["Ca", "2a", 0, 0.1092, 0.0013], ["Ca", "2a", 0, 0.1312, 0.3954], ["Ca", "2a", 0, 0.3714, 0.6928], ["Ca", "2b", 0.5, 0.1533, 0.1881], ["Ca", "2b", 0.5, 0.3405, 0.903], ["Ca", "2b", 0.5, 0.3868, 0.5], ["In", "2a", 0, 0.0972, 0.7735], ["In", "2a", 0, 0.3824, 0.088], ["In", "2a", 0, 0.4002, 0.3122], ["In", "2b", 0.5, 0.1261, 0.5937], ["O", "2a", 0, 0.0018, 0.1404], ["O", "2a", 0, 0.1995, 0.8792], ["O", "2a", 0, 0.2543, 0.5589], ["O", "2a", 0, 0.2952, 0.2063], ["O", "2a", 0, 0.4684, 0.9656], ["O", "2b", 0.5, 0.0396, 0.4799], ["O", "2b", 0.5, 0.033, 0.3018], ["O", "2b", 0.5, 0.2075, 0.7137], ["O", "2b", 0.5, 0.25, 0.0509], ["O", "2b", 0.5, 0.2954, 0.3728], ["O", "2b", 0.5, 0.4691, 0.7919], ["O", "2b", 0.5, 0.4896, 0.6198]], "relaxed_in": "r²SCAN", "starting_structure": "a calculated one from the Materials Project"}, "ground_state": {"method": "r²SCAN", "program": "dft", "energy_above_hull_meV_per_atom": 30, "magnetic_order": "none"}, "notes_on_the_results": {"notes": ["The longitudinal e is largest in size along c, at −0.98 C/m². Of that, +0.02 comes from the electrons with the atoms held, and −1.00 from the atoms' shifts, to which the vibration at 57 cm⁻¹ (52% In, 25% O and 23% Ca, by kinetic energy) gives −0.52.", "A plate's most nearly longitudinal thickness vibration has a coupling k² of up to 3.2%, with the plate's normal along c. Along it, the static permittivity with the cell held is 19.0, and the stiffness against stretching is 171 GPa. A shear thickness vibration's k² is up to 2.1%, with the normal along (x, y, z) = (0.61, 0.00, 0.80). Its motion is along (x, y, z) = (−0.70, 0.00, 0.72), with an e of 0.47 C/m² in size and a stiffness at zero field of 68.9 GPa. The static permittivity along that normal is 17.1.", "In a film that its substrate holds in the plane, the transverse coefficient e₃₁,f, which is the charge on its faces for a stretch in the plane, is up to 0.51 C/m² in size, with the film's normal along c. With that normal, e₃₁,f is +0.51 C/m² for a stretch along (x, y, z) = (1.00, 0.00, 0.00), against +0.13 for one across that. Of the +0.51, −0.05 comes from the electrons with the atoms held, and +0.56 from the atoms' shifts, to which the vibration at 57 cm⁻¹ (52% In, 25% O and 23% Ca, by kinetic energy) gives +0.29. The harvesting figure e₃₁,f²/ε is up to 1.5 GPa, with the normal along c, where the film's relative permittivity is 19.6.", "In size, the largest longitudinal d is 6.8 pC/N, along c. The largest voltage coefficient g of a plate with electrodes on its faces, which is d over the free crystal's permittivity, both along its normal, is 38.9 mV m/N, along c. The largest shear coefficient of any cut is 6.9 pC/N in size, with the field along (x, y, z) = (0.57, 0.00, 0.82), and the shear in a plane that contains the field. The hydrostatic coefficient, which is the polarisation that an equal pressure on all sides gives, is 4.5 pC/N in size. For a field along the polar axis, in whichever sense gives the larger result, the least of the three principal strain coefficients is −2.0 pC/N."]}, "run_times": {"this_property": ["r²SCAN DFPT Γ-point phonons, permittivity and Born charges with their ground state (44 atoms, 28 k-points, further k-points of its own for the field's response): 5.3 min on 16 vCPUs (AMD EPYC).", "r²SCAN single point with Berry-phase polarisation, 7 runs (44 atoms, 48 k-points): 34 to 54 s each on 16 vCPUs (Intel Xeon), summing to 5.3 min.", "Together these used 2.8 vCPU-hours."]}}